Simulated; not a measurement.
{"formula": "Sr3ScIrO6", "space_group": "R-3c", "property": "spin–orbit splittings at the band edges", "method": {"name": "r²SCAN with spin–orbit coupling", "program": "dft", "known_error": "In our tests on 11 semiconductors with no atom heavier than tellurium, r²SCAN's split-off energies were typically 5% under the measured ones (in Carrier and Wei, arXiv:cond-mat/0403409), while its gaps are usually too narrow, and its spin splittings have had only one test against measurement (Sakano et al., arXiv:1205.3005)."}, "notes": ["The bands, and so the gap, were made self-consistent with spin–orbit coupling, with no atom moved.", "The crystal has an inversion, which with time reversal keeps every level twofold, so no band's spins are split.", "Coordinates of k are in the reciprocal axes of the conventional cell.", "The remaining notes are on the crystal's structure and ground state.", "In our tests on compounds of Rh, Ir, Pd, Pt or Au with oxygen or a halogen, the gap in r²SCAN was typically 30 to 50% narrower than HSE06's, which may itself be too wide.", "With spin–orbit coupling a gap in r²SCAN is usually too narrow, so it needn't be nearer the real one than the gap without."], "caution": "Some of these results are doubtful; see the notes after them.", "values": {"r²SCAN_gap_without_the_coupling_eV": 2.82, "r²SCAN_gap_with_the_coupling_eV": 2.71, "valence_top_at": "near k = (0.17, 0.75, 0.42)", "conduction_bottom_at": "Γ", "valence_spin_splitting_meV": 0, "valence_spin_splitting_coefficient_α_eV_Å": 0, "conduction_spin_splitting_meV": 0, "conduction_spin_splitting_coefficient_α_eV_Å": 0}, "structure": {"cell": {"a": 9.674, "c": 11.141}, "sites": [["Sr", "18e", 0.3692, 0, 0.25], ["Sc", "6a", 0, 0, 0.25], ["Ir", "6b", 0, 0, 0], ["O", "36f", 0.0198, 0.1731, 0.3799]], "relaxed_in": "r²SCAN", "starting_structure": "a guess, made by putting other elements into another crystal's structure, and relaxing or resizing it with learned potentials"}, "ground_state": {"method": "r²SCAN", "program": "dft", "energy_above_hull_meV_per_atom": 0, "magnetic_order": "none"}, "notes_on_the_results": {"notes": ["Without the coupling, the valence edge at Γ has three levels within 319 meV. With it, the second pair of levels there lies 189 meV lower than the first, and the third 566 meV lower. The closest fit to one threefold level has a split-off energy of 414 meV. That doesn't count as a value, since levels so far apart may be unrelated, and fit by chance.", "Without the coupling, the conduction edge isn't a threefold level that lies clear of the other bands, so it gets no split-off energy."]}, "run_times": {"this_property": ["r²SCAN+SOC single point with band energies (22 atoms, 32 k-points, with a search for the band edges over many further k-points): 15 s on 16 vCPUs (AMD EPYC)."]}}